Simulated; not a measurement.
{"formula": "MgZnTe2", "space_group": "R3m", "property": "band gap", "method": {"name": "HSE06, without phonons or spin–orbit coupling, but for the values that name the coupling", "program": "dft", "known_error": "In our tests on 150 semiconductors to which it gave 1 to 4 eV, HSE06 missed the measured gap by 0.3 eV on average, and was up to about 1 eV too narrow in ionic ones."}, "notes": ["The change that spin–orbit coupling makes to the gap is from HSE06 made self-consistent with it.", "In our tests on 16 gaps under 4 eV, HSE06 with the coupling was 0.2 eV narrower than measured on average, and it can be 1 eV narrower in an ionic crystal."], "caution": "The crystal's structure or ground state is in some doubt; see the notes after the results.", "values": {"band_gap_eV": 2.34, "gap_type": "direct", "valence_top_at": "Γ", "conduction_bottom_at": "Γ", "least_direct_gap_eV": 2.34, "band_gap_with_spin_orbit_eV": 2.04, "least_direct_gap_with_spin_orbit_eV": 2.04}, "structure": {"cell": {"a": 4.413, "c": 21.85}, "sites": [["Mg", "3a", 0, 0, 0], ["Zn", "3a", 0, 0, 0.4994], ["Te", "3a", 0, 0, 0.1277], ["Te", "3a", 0, 0, 0.6202]], "relaxed_in": "r²SCAN+rVV10", "starting_structure": "a calculated one from the Alexandria database"}, "ground_state": {"method": "r²SCAN+rVV10", "program": "dft", "energy_above_hull_meV_per_atom": 24, "band_gap_eV": 1.88, "band_gap_with_spin_orbit_eV": 1.62, "magnetic_order": "none"}, "notes_on_the_results": {"notes": ["The remaining notes are on the crystal's structure and ground state.", "Another structure of this formula, one from Alexandria in space group I-42d, lies 9 meV per atom below the crystal."]}, "run_times": {"this_property": ["HSE06 single point with band energies (4 atoms, 108 k-points, bands at 1 k-point): 10 s on 16 vCPUs (AMD EPYC).", "HSE06 single point (4 atoms, 32 k-points): 7 s on 16 vCPUs (AMD EPYC).", "HSE06+SOC single point (4 atoms, 32 k-points): 24 s on 16 vCPUs (AMD EPYC).", "Together these used 11 vCPU-minutes."]}}